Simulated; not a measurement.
{"formula": "ZnMnGeO4", "space_group": "Pnma", "property": "dielectric response", "method": {"name": "r²SCAN+U (U = 1.7 eV on Mn) finite displacements for the vibrations and the Born charges, by forces and Berry phases, and PBEsol+U (U = 3.9 eV on Mn) perturbation theory for the electronic permittivity, at 0 K, in its magnetic order", "program": "dft", "known_error": "In our tests on magnetic insulators, nearly all with a U, PBEsol's electronic permittivity on its own structures was typically 17% above the measured one (17 crystals, whose mean errors ran from 5 to 40%), and in CrN, where it stood in as it does here, both permittivities were about 35% above those of one measured film."}, "notes": ["The indices and the reflectance, at normal incidence, hold well below the gap and above the vibrations, and the polarisability is by Clausius and Mossotti's relation. A single permittivity is a mean over directions, and the single index and the reflectance follow from the mean electronic permittivity. The principal indices are listed lowest first, and the birefringence is their spread.", "Tensors have x along a and y in the plane of a and b, and a Born tensor is that of the atom at its site's listed position, with a row for each direction of the field. An element's sites are numbered in the structure's order.", "The listed frequencies are harmonic, at Γ and transverse, with each degenerate set given once. Stability away from Γ wasn't calculated.", "The remaining notes are on the crystal's structure and ground state.", "In our tests on oxides of divalent Mn or Ni, the gap in r²SCAN with a U was mostly too narrow, by up to 1.8 eV.", "r²SCAN+U can choose the wrong magnetic order, or give one to a crystal that really has none."], "caution": "Some of these results are doubtful; see the notes after them.", "values": {"static_permittivity": 10.8, "electronic_permittivity": 4.06, "ionic_permittivity": 6.74, "refractive_index": 2.01, "principal_refractive_indices": [1.967, 2.009, 2.066], "birefringence": 0.099, "reflectance_below_the_gap": 0.113, "electronic_polarisability_Å3_per_formula_unit": 9.91, "static_permittivity_tensor": [[11.6, 0, 0], [0, 10.5, 0], [0, 0, 10.3]], "electronic_permittivity_tensor": [[3.87, 0, 0], [0, 4.03, 0], [0, 0, 4.27]], "born_charges_e": [{"site": "Zn", "mean": 2.29, "tensor": [[1.93, -0.36, 0.14], [-0.34, 2.37, -0.22], [0.03, 0, 2.58]]}, {"site": "Mn", "mean": 2.45, "tensor": [[2.75, 0, 0.12], [0, 2.45, 0], [-0.01, 0, 2.15]]}, {"site": "Ge", "mean": 3.03, "tensor": [[2.64, 0, 0.02], [0, 3.02, 0], [-0.06, 0, 3.44]]}, {"site": "O1", "mean": -1.94, "tensor": [[-2.16, 0, 0.04], [0, -1.76, 0], [0.05, 0, -1.9]]}, {"site": "O2", "mean": -1.95, "tensor": [[-1.57, 0, -0.04], [0, -1.66, 0], [-0.02, 0, -2.63]]}, {"site": "O3", "mean": -1.94, "tensor": [[-1.79, 0.23, 0.05], [0.26, -2.21, 0.03], [0, 0.1, -1.82]]}], "infrared_active_frequencies_cm-1": [84, 86, 124, 133, 134, 142, 159, 165, 167, 177, 221, 230, 238, 241, 243, 279, 284, 327, 328, 328, 345, 362, 386, 407, 413, 427, 429, 448, 678, 688, 723, 737, 741, 762, 766], "permittivity_that_each_adds": [0.01, 0.02, 0.0, 0.58, 0.01, 0.0, 0.02, 0.02, 0.21, 0.02, 0.24, 0.0, 1.1, 0.9, 0.28, 0.04, 0.24, 0.01, 1.13, 0.26, 0.41, 0.02, 0.09, 0.0, 0.0, 0.56, 0.0, 0.0, 0.15, 0.21, 0.0, 0.01, 0.03, 0.13, 0.01], "other_optical_frequencies_cm-1": [41, 95, 106, 110, 111, 125, 127, 129, 143, 170, 171, 178, 205, 213, 216, 217, 232, 235, 236, 257, 259, 276, 277, 282, 310, 329, 334, 343, 356, 371, 405, 408, 452, 460, 471, 476, 480, 653, 658, 689, 701, 703, 736, 740, 761, 770], "highest_polar_longitudinal_frequency_cm-1": 814}, "structure": {"cell": {"a": 10.696, "b": 6.187, "c": 4.971}, "sites": [["Zn", "4a", 0, 0, 0], ["Mn", "4c", 0.2231, 0.25, 0.489], ["Ge", "4c", 0.4094, 0.25, 0.9307], ["O", "4c", 0.0577, 0.25, 0.7363], ["O", "4c", 0.4115, 0.25, 0.2805], ["O", "8d", 0.1596, 0.5255, 0.2686]], "relaxed_in": "r²SCAN+U (U = 1.7 eV on Mn)", "starting_structure": "a calculated one from the Materials Project"}, "ground_state": {"method": "r²SCAN+U", "program": "dft", "energy_above_hull_meV_per_atom": 23, "magnetic_order": "antiferromagnetic"}, "notes_on_the_results": {"notes": ["Perturbation theory here doesn't take r²SCAN with spin, so the electronic permittivity is PBEsol+U's, on the same structure. HSE06 gave no electronic permittivity. The response to a field didn't converge with the k-points of our usual mesh, and no finer one was run. So PBEsol stood in for HSE06, with a U of 3.9 eV on Mn. In our tests PBEsol+U's value was 8 to 34% above HSE06's in seven magnets, and 81% in one with a narrow gap, so it doesn't compare well with another crystal's in HSE06.", "Of the 6.74 that the ions add to the mean permittivity, 1.13 comes from the vibration at 328 cm⁻¹ (kinetic energy 83% O and 13% Ge), 1.10 from that at 238 cm⁻¹ (71% Mn and 17% O) and 0.90 from that at 241 cm⁻¹ (40% Zn, 21% Ge, 20% Mn and 19% O). The lowest vibration that adds 0.1 or more is at 133 cm⁻¹ (70% Zn and 24% Ge), and adds 0.58. The polar vibrations' mean frequency, weighted by what each adds and taken over inverse squares, is 244 cm⁻¹.", "The lowest optical vibration's kinetic energy is 51% Zn, 20% Ge, 16% O and 13% Mn, and the highest one's 84% O and 15% Ge.", "The structure's symmetry forbids piezoelectricity.", "For comparison, the crystal was relaxed again and calculated wholly in PBEsol, with a U of 3.9 eV on Mn. Its volume there is the same. That gives a mean electronic permittivity of 4.10 and a static one of 11.0, with the lowest vibration at 41 cm⁻¹. That relaxation, and any run in PBEsol with phonons or Berry phases, count in this record's times, but not in its values."]}, "run_times": {"this_property": ["r²SCAN+U finite-difference Γ-point phonons with their ground state (28 atoms, 48 k-points, spin-polarised): 26 min on 16 vCPUs (AMD EPYC).", "r²SCAN+U single point with Berry-phase polarisation, 26 runs (28 atoms, 90 k-points, spin-polarised): 2.5 to 5.0 min each on 16 vCPUs (AMD EPYC), summing to 89 min.", "HSE06 single point (28 atoms, 18 k-points, spin-polarised): 66 s on 16 vCPUs (AMD EPYC).", "HSE06 DFPT permittivity and Born charges with their ground state (28 atoms, 18 k-points, spin-polarised): 39 min on 32 vCPUs (AMD EPYC).", "PBEsol+U single point (28 atoms, 36 k-points, spin-polarised): 38 s on 4 vCPUs (AMD EPYC).", "PBEsol+U single point, 2 runs (28 atoms, 120 k-points, spin-polarised): 24 to 25 s each on 16 vCPUs (AMD EPYC).", "PBEsol+U single point with band energies, 6 runs (28 atoms, 120 k-points, spin-polarised): from 27 s (bands at 7 k-points) to 59 s (bands at 68 k-points) on 16 vCPUs (AMD EPYC), summing to 3.9 min.", "PBEsol+U DFPT permittivity and Born charges with their ground state, 2 runs (28 atoms, spin-polarised): 3.0 min (18 k-points) and 7.6 min (48 k-points, 192-point k-mesh for the field's response in a reduced basis) on 16 vCPUs (AMD EPYC).", "PBEsol+U relaxation (28 atoms, 36 k-points, spin-polarised, 5 steps): 21 s on 16 vCPUs (AMD EPYC).", "PBEsol+U DFPT Γ-point phonons, permittivity and Born charges with their ground state (28 atoms, 48 k-points, 192-point k-mesh for the field's response in a reduced basis, spin-polarised): 67 min on 16 vCPUs (AMD EPYC).", "Together these used 74 vCPU-hours."]}}